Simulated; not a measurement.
{"material": "amorphous Tm₀.₉Ta₀.₁O₁.₆ on GaN", "family": "amorphous insulators on GaN and silicon carbide", "design": {"channel": "GaN", "host": "Tm", "guest": "Ta", "share": 0.1, "nitrogen": 0}, "what": "one periodic stack of amorphous Tm₀.₉Ta₀.₁O₁.₆ and GaN(0001), with two interfaces", "formula": "Ga120Ta4Tm36H18N120O73", "method": "Quenched from the melt with the learned potential PET-MAD, and partly relaxed in r²SCAN (our DFT code) with the channel's inner planes held. The barriers use this stack's line-up, HSE06 edges for the channel, and dielectric-dependent PBE0 edges for the vibrating glass. The channel is two mirrored halves, whose backs are capped with hydrogen and face each other across a gap.", "check_against_measurements": {"summary": "Barriers for holes were compared with 18 photoemission values from three groups, mostly of simple oxides on GaN. A change of insulator within one group's values was 0.63 eV off, against 1.03 eV for predicting no change, but among the metal oxides alone it was hardly better than predicting no change. Barriers for electrons failed the same check (1.6 eV off, no better than no change), and oxynitrides, the interface's own dipole and the other properties are unchecked.", "properties": {"barrier for holes": {"bar": "missed, with an error in a change of 0.63 eV, where 0.5 was allowed and predicting no change gives 1.03", "least_change_taken_as_resolved": "0.65 eV"}}, "failed": {"barrier for electrons": "an error in a change of 1.63 eV, against a bar of 0.50 and 1.60 for predicting no change"}}, "known_limit": "Against 12 measured cases on GaN and SiC, ten of this method's conduction edges were within about 0.8 eV, as often high as low. MgO's was about 3 eV too low, and that of an oxide of Al and Ti 1.5 eV too high. So a change in the barrier for electrons between insulators was no better than predicting none. Where our DFT code holds a lanthanide's 4f shell in the core, it uses pslibrary's PAW files with an added f projector. That projector was set by agreement with VASP, so a repeat in VASP isn't wholly independent.", "caveats": ["The learned potential treated Tm as Lu. DFT has Tm with its 4f shell in the core, so the edges leave out any 4f levels.", "By our own rule, a cell is partly crystallised if its cations' strongest Bragg peak is over half a perfect crystal's. Glassy ones have 0.15 to 0.4 of it, and some lie between.", "The hybrid's gaps of these glasses can miss those of real films by about 2 eV either way. Silica's is 9.9 eV against a measured 8.9 (Afanas'ev and Stesmans, 2000), and MgO's barriers on GaN are 2.3 eV for holes and 0.1 for electrons, against a measured 1.2 and 2.8 (Supardan and colleagues, 2019)."], "quench_ps": 13.8, "partly_crystallised": false, "strongest_bragg_peak_of_the_cations": 0.351, "barriers_ev": {"electrons": 2.061, "holes": 0.59}, "r2scan_gap_at_one_k_point_ev": 2.083, "largest_force_left_ev_angstrom": 0.098, "structure_from_learned_potential": {"lattice_angstrom": [[9.567, 5.524, 0.0], [-9.567, 5.524, 0.0], [0.0, 0.0, 45.632]], "sites_fractional": [["Ga", 0.0021, 0.5069, 0.6167], ["Ga", 0.1659, 0.8324, 0.6183], ["Ga", 0.0112, 0.0119, 0.6159], ["Ga", 0.1693, 0.3415, 0.6148], ["Ga", 0.3457, 0.675, 0.6164], ["Ga", 0.3353, 0.1743, 0.6159], ["Ga", 0.5003, 0.4989, 0.6166], ["Ga", 0.6762, 0.8434, 0.6148], ["Ga", 0.5051, 0.0054, 0.6154], ["Ga", 0.6675, 0.3391, 0.6135], ["Ga", 0.8349, 0.6717, 0.6068], ["Ga", 0.8415, 0.1735, 0.6128], ["N", 0.1741, 0.6718, 0.6025], ["N", 0.3333, 0.0027, 0.6028], ["N", 0.1726, 0.1763, 0.6003], ["N", 0.3397, 0.5066, 0.6012], ["N", 0.508, 0.8406, 0.6013], ["N", 0.5007, 0.3367, 0.6004], ["N", 0.6662, 0.6696, 0.6011], ["N", 0.8417, 0.0053, 0.6002], ["N", 0.671, 0.1722, 0.6007], ["N", 0.8372, 0.5056, 0.6002], ["N", 0.004, 0.8394, 0.6017], ["N", 0.004, 0.3435, 0.6004], ["Ga", 0.1681, 0.6675, 0.5591], ["Ga", 0.3332, 0.0004, 0.5591], ["Ga", 0.1679, 0.1684, 0.558], ["Ga", 0.334, 0.5009, 0.5584], ["Ga", 0.5004, 0.834, 0.5582], ["Ga", 0.4992, 0.3335, 0.5579], ["Ga", 0.6641, 0.6665, 0.5573], ["Ga", 0.8346, 0.0005, 0.5578], ["Ga", 0.6668, 0.1667, 0.5579], ["Ga", 0.8343, 0.4988, 0.5569], ["Ga", 0.0033, 0.8366, 0.5576], ["Ga", 0.0011, 0.3351, 0.5579], ["N", 0.0, 0.5, 0.5439], ["N", 0.1667, 0.8333, 0.5439], ["N", 0.0, 0.0, 0.5439], ["N", 0.1667, 0.3333, 0.5439], ["N", 0.3333, 0.6667, 0.5439], ["N", 0.3333, 0.1667, 0.5439], ["N", 0.5, 0.5, 0.5439], ["N", 0.6667, 0.8333, 0.5439], ["N", 0.5, 0.0, 0.5439], ["N", 0.6667, 0.3333, 0.5439], ["N", 0.8333, 0.6667, 0.5439], ["N", 0.8333, 0.1667, 0.5439], ["Ga", 0.0, 0.5, 0.501], ["Ga", 0.1667, 0.8333, 0.501], ["Ga", 0.0, 0.0, 0.501], ["Ga", 0.1667, 0.3333, 0.501], ["Ga", 0.3333, 0.6667, 0.501], ["Ga", 0.3333, 0.1667, 0.501], ["Ga", 0.5, 0.5, 0.501], ["Ga", 0.6667, 0.8333, 0.501], ["Ga", 0.5, 0.0, 0.501], ["Ga", 0.6667, 0.3333, 0.501], ["Ga", 0.8333, 0.6667, 0.501], ["Ga", 0.8333, 0.1667, 0.501], ["N", 0.1667, 0.6667, 0.487], ["N", 0.3333, 1.0, 0.487], ["N", 0.1667, 0.1667, 0.487], ["N", 0.3333, 0.5, 0.487], ["N", 0.5, 0.8333, 0.487], ["N", 0.5, 0.3333, 0.487], ["N", 0.6667, 0.6667, 0.487], ["N", 0.8333, 1.0, 0.487], ["N", 0.6667, 0.1667, 0.487], ["N", 0.8333, 0.5, 0.487], ["N", 0.0, 0.8333, 0.487], ["N", 1.0, 0.3333, 0.487], ["Ga", 0.1667, 0.6667, 0.4441], ["Ga", 0.3333, 1.0, 0.4441], ["Ga", 0.1667, 0.1667, 0.4441], ["Ga", 0.3333, 0.5, 0.4441], ["Ga", 0.5, 0.8333, 0.4441], ["Ga", 0.5, 0.3333, 0.4441], ["Ga", 0.6667, 0.6667, 0.4441], ["Ga", 0.8333, 1.0, 0.4441], ["Ga", 0.6667, 0.1667, 0.4441], ["Ga", 0.8333, 0.5, 0.4441], ["Ga", 0.0, 0.8333, 0.4441], ["Ga", 1.0, 0.3333, 0.4441], ["N", 0.0, 0.5, 0.4301], ["N", 0.1667, 0.8333, 0.4301], ["N", 0.0, 0.0, 0.4301], ["N", 0.1667, 0.3333, 0.4301], ["N", 0.3333, 0.6667, 0.4301], ["N", 0.3333, 0.1667, 0.4301], ["N", 0.5, 0.5, 0.4301], ["N", 0.6667, 0.8333, 0.4301], ["N", 0.5, 0.0, 0.4301], ["N", 0.6667, 0.3333, 0.4301], ["N", 0.8333, 0.6667, 0.4301], ["N", 0.8333, 0.1667, 0.4301], ["Ga", 0.0, 0.5, 0.3872], ["Ga", 0.1667, 0.8333, 0.3872], ["Ga", 0.0, 0.0, 0.3872], ["Ga", 0.1667, 0.3333, 0.3872], ["Ga", 0.3333, 0.6667, 0.3872], ["Ga", 0.3333, 0.1667, 0.3872], ["Ga", 0.5, 0.5, 0.3872], ["Ga", 0.6667, 0.8333, 0.3872], ["Ga", 0.5, 0.0, 0.3872], ["Ga", 0.6667, 0.3333, 0.3872], ["Ga", 0.8333, 0.6667, 0.3872], ["Ga", 0.8333, 0.1667, 0.3872], ["N", 0.1667, 0.6667, 0.3732], ["N", 0.3333, 1.0, 0.3732], ["N", 0.1667, 0.1667, 0.3732], ["N", 0.3333, 0.5, 0.3732], ["N", 0.5, 0.8333, 0.3732], ["N", 0.5, 0.3333, 0.3732], ["N", 0.6667, 0.6667, 0.3732], ["N", 0.8333, 1.0, 0.3732], ["N", 0.6667, 0.1667, 0.3732], ["N", 0.8333, 0.5, 0.3732], ["N", 0.0, 0.8333, 0.3732], ["N", 1.0, 0.3333, 0.3732], ["H", 0.3333, 1.0, 0.3508], ["H", 0.1667, 0.1667, 0.3508], ["H", 0.3333, 0.5, 0.3508], ["H", 0.5, 0.8333, 0.3508], ["H", 0.6667, 0.6667, 0.3508], ["H", 0.6667, 0.1667, 0.3508], ["H", 0.8333, 0.5, 0.3508], ["H", 0.0, 0.8333, 0.3508], ["H", 1.0, 0.3333, 0.3508], ["Ga", 0.9909, 0.4989, 0.9988], ["Ga", 0.1552, 0.8285, 0.9995], ["Ga", 0.9971, 0.9955, 0.0006], ["Ga", 0.1531, 0.3284, 0.9973], ["Ga", 0.3233, 0.6673, 0.9962], ["Ga", 0.3243, 0.1621, 0.9999], ["Ga", 0.4909, 0.4984, 0.0077], ["Ga", 0.656, 0.8324, 0.0012], ["Ga", 0.4938, 0.002, 0.0013], ["Ga", 0.6599, 0.3321, 0.0013], ["Ga", 0.8212, 0.6641, 0.0021], ["Ga", 0.8262, 0.168, 0.0017], ["N", 0.1595, 0.6646, 0.0133], ["N", 0.3238, 0.9958, 0.0141], ["N", 0.1609, 0.1679, 0.0138], ["N", 0.3225, 0.4986, 0.0118], ["N", 0.4886, 0.8309, 0.0137], ["N", 0.4909, 0.3304, 0.0141], ["N", 0.6566, 0.666, 0.0159], ["N", 0.8283, 0.9989, 0.013], ["N", 0.6606, 0.1662, 0.0156], ["N", 0.8251, 0.499, 0.0143], ["N", 0.99, 0.8281, 0.0151], ["N", 0.9928, 0.334, 0.0142], ["Ga", 0.1659, 0.6666, 0.0561], ["Ga", 0.3318, 0.9988, 0.0569], ["Ga", 0.1661, 0.1674, 0.0566], ["Ga", 0.3292, 0.5002, 0.0568], ["Ga", 0.4976, 0.8325, 0.0566], ["Ga", 0.499, 0.3312, 0.0578], ["Ga", 0.6672, 0.668, 0.0585], ["Ga", 0.8333, 0.0001, 0.0567], ["Ga", 0.6662, 0.1663, 0.0577], ["Ga", 0.8334, 0.4998, 0.057], ["Ga", 0.9997, 0.833, 0.0574], ["Ga", 0.9995, 0.334, 0.0567], ["N", 0.0, 0.5, 0.0709], ["N", 0.1667, 0.8333, 0.0709], ["N", 0.0, 0.0, 0.0709], ["N", 0.1667, 0.3333, 0.0709], ["N", 0.3333, 0.6667, 0.0709], ["N", 0.3333, 0.1667, 0.0709], ["N", 0.5, 0.5, 0.0709], ["N", 0.6667, 0.8333, 0.0709], ["N", 0.5, 0.0, 0.0709], ["N", 0.6667, 0.3333, 0.0709], ["N", 0.8333, 0.6667, 0.0709], ["N", 0.8333, 0.1667, 0.0709], ["Ga", 0.0, 0.5, 0.1138], ["Ga", 0.1667, 0.8333, 0.1138], ["Ga", 0.0, 0.0, 0.1138], ["Ga", 0.1667, 0.3333, 0.1138], ["Ga", 0.3333, 0.6667, 0.1138], ["Ga", 0.3333, 0.1667, 0.1138], ["Ga", 0.5, 0.5, 0.1138], ["Ga", 0.6667, 0.8333, 0.1138], ["Ga", 0.5, 0.0, 0.1138], ["Ga", 0.6667, 0.3333, 0.1138], ["Ga", 0.8333, 0.6667, 0.1138], ["Ga", 0.8333, 0.1667, 0.1138], ["N", 0.1667, 0.6667, 0.1279], ["N", 0.3333, 1.0, 0.1279], ["N", 0.1667, 0.1667, 0.1279], ["N", 0.3333, 0.5, 0.1279], ["N", 0.5, 0.8333, 0.1279], ["N", 0.5, 0.3333, 0.1279], ["N", 0.6667, 0.6667, 0.1279], ["N", 0.8333, 1.0, 0.1279], ["N", 0.6667, 0.1667, 0.1279], ["N", 0.8333, 0.5, 0.1279], ["N", 0.0, 0.8333, 0.1279], ["N", 1.0, 0.3333, 0.1279], ["Ga", 0.1667, 0.6667, 0.1707], ["Ga", 0.3333, 1.0, 0.1707], ["Ga", 0.1667, 0.1667, 0.1707], ["Ga", 0.3333, 0.5, 0.1707], ["Ga", 0.5, 0.8333, 0.1707], ["Ga", 0.5, 0.3333, 0.1707], ["Ga", 0.6667, 0.6667, 0.1707], ["Ga", 0.8333, 1.0, 0.1707], ["Ga", 0.6667, 0.1667, 0.1707], ["Ga", 0.8333, 0.5, 0.1707], ["Ga", 0.0, 0.8333, 0.1707], ["Ga", 1.0, 0.3333, 0.1707], ["N", 0.0, 0.5, 0.1848], ["N", 0.1667, 0.8333, 0.1848], ["N", 0.0, 0.0, 0.1848], ["N", 0.1667, 0.3333, 0.1848], ["N", 0.3333, 0.6667, 0.1848], ["N", 0.3333, 0.1667, 0.1848], ["N", 0.5, 0.5, 0.1848], ["N", 0.6667, 0.8333, 0.1848], ["N", 0.5, 0.0, 0.1848], ["N", 0.6667, 0.3333, 0.1848], ["N", 0.8333, 0.6667, 0.1848], ["N", 0.8333, 0.1667, 0.1848], ["Ga", 0.0, 0.5, 0.2277], ["Ga", 0.1667, 0.8333, 0.2277], ["Ga", 0.0, 0.0, 0.2277], ["Ga", 0.1667, 0.3333, 0.2277], ["Ga", 0.3333, 0.6667, 0.2277], ["Ga", 0.3333, 0.1667, 0.2277], ["Ga", 0.5, 0.5, 0.2277], ["Ga", 0.6667, 0.8333, 0.2277], ["Ga", 0.5, 0.0, 0.2277], ["Ga", 0.6667, 0.3333, 0.2277], ["Ga", 0.8333, 0.6667, 0.2277], ["Ga", 0.8333, 0.1667, 0.2277], ["N", 0.1667, 0.6667, 0.2417], ["N", 0.3333, 1.0, 0.2417], ["N", 0.1667, 0.1667, 0.2417], ["N", 0.3333, 0.5, 0.2417], ["N", 0.5, 0.8333, 0.2417], ["N", 0.5, 0.3333, 0.2417], ["N", 0.6667, 0.6667, 0.2417], ["N", 0.8333, 1.0, 0.2417], ["N", 0.6667, 0.1667, 0.2417], ["N", 0.8333, 0.5, 0.2417], ["N", 0.0, 0.8333, 0.2417], ["N", 1.0, 0.3333, 0.2417], ["H", 0.3333, 1.0, 0.264], ["H", 0.1667, 0.1667, 0.264], ["H", 0.3333, 0.5, 0.264], ["H", 0.5, 0.8333, 0.264], ["H", 0.6667, 0.6667, 0.264], ["H", 0.6667, 0.1667, 0.264], ["H", 0.8333, 0.5, 0.264], ["H", 0.0, 0.8333, 0.264], ["H", 1.0, 0.3333, 0.264], ["O", 0.2594, 0.992, 0.7197], ["Tm", 0.6168, 0.0467, 0.7977], ["O", 0.0926, 0.6943, 0.8377], ["O", 0.2952, 0.0207, 0.8547], ["O", 0.6452, 0.7362, 0.8684], ["O", 0.3248, 0.6723, 0.7605], ["Tm", 0.527, 0.8533, 0.8511], ["O", 0.2029, 0.4389, 0.715], ["O", 0.6733, 0.3517, 0.6532], ["O", 0.202, 0.4309, 0.8925], ["O", 0.9251, 0.9927, 0.8608], ["O", 0.8324, 0.107, 0.7887], ["Tm", 0.7801, 0.1987, 0.8742], ["O", 0.1715, 0.3639, 0.6548], ["O", 0.0357, 0.0929, 0.7138], ["Tm", 0.629, 0.3975, 0.7956], ["Tm", 0.9833, 0.7076, 0.7974], ["O", 0.5505, 0.6674, 0.7259], ["Ta", 0.6813, 0.7058, 0.9336], ["Tm", 0.748, 0.6881, 0.7436], ["O", 0.6137, 0.3877, 0.7485], ["O", 0.8179, 0.422, 0.7061], ["O", 0.1917, 0.83, 0.7745], ["Tm", 0.4308, 0.8552, 0.9289], ["O", 0.7777, 0.6521, 0.9622], ["Tm", 0.8661, 0.0221, 0.6773], ["O", 0.7556, 0.0974, 0.7121], ["Tm", 0.1999, 0.8178, 0.8756], ["Tm", 0.1021, 0.5127, 0.7457], ["O", 0.8996, 0.3689, 0.8459], ["O", 0.6237, 0.0762, 0.8443], ["O", 0.5031, 0.5883, 0.9207], ["O", 0.9451, 0.2115, 0.8981], ["Tm", 0.077, 0.9515, 0.7483], ["O", 0.7986, 0.8839, 0.9157], ["Tm", 0.9049, 0.989, 0.8115], ["O", 0.5146, 0.0237, 0.9611], ["O", 0.0567, 0.9288, 0.8013], ["Tm", 0.9506, 0.3273, 0.8018], ["O", 0.1542, 0.8329, 0.6585], ["O", 0.4326, 0.2182, 0.8113], ["O", 0.3339, 0.1829, 0.6571], ["Tm", 0.5547, 0.679, 0.6791], ["O", 0.6203, 0.0348, 0.9098], ["Ta", 0.178, 0.0002, 0.9344], ["O", 0.5111, 0.498, 0.657], ["Tm", 0.1328, 0.4923, 0.9299], ["O", 0.7604, 0.627, 0.7898], ["Tm", 0.2723, 0.3068, 0.8048], ["Tm", 0.1832, 0.5423, 0.6766], ["Tm", 0.6182, 0.6496, 0.8212], ["O", 0.0396, 0.5973, 0.8997], ["O", 0.6571, 0.4327, 0.8443], ["O", 0.3872, 0.3413, 0.7147], ["Tm", 0.8986, 0.1129, 0.7435], ["O", 0.3441, 0.3398, 0.8569], ["O", 0.8637, 0.7193, 0.8449], ["Ta", 0.6705, 0.1834, 0.9386], ["O", 0.3067, 0.1306, 0.9603], ["O", 0.029, 0.8462, 0.9006], ["Tm", 0.6953, 0.1949, 0.6747], ["O", 0.1553, 0.6689, 0.7119], ["O", 0.3025, 0.6671, 0.9557], ["O", 0.4058, 0.6294, 0.8345], ["O", 0.0043, 0.5302, 0.6567], ["O", 0.7479, 0.6373, 0.6958], ["Tm", 0.2832, 0.9946, 0.8076], ["Tm", 0.9498, 0.6555, 0.9338], ["O", 0.038, 0.0454, 0.6553], ["Tm", 0.3325, 0.0097, 0.6751], ["O", 0.0164, 0.9902, 0.9607], ["O", 0.8496, 0.1702, 0.6529], ["O", 0.8624, 0.908, 0.7581], ["O", 0.3766, 0.6795, 0.6575], ["O", 0.0638, 0.2137, 0.8256], ["Tm", 0.1153, 0.2261, 0.8722], ["O", 0.627, 0.7979, 0.9619], ["Ta", 0.8507, 0.816, 0.8777], ["O", 0.7277, 0.3083, 0.9053], ["Tm", 0.8793, 0.5334, 0.8631], ["O", 0.0323, 0.5454, 0.7884], ["O", 0.981, 0.5081, 0.9591], ["Tm", 0.3226, 0.8486, 0.741], ["O", 0.4729, 0.4835, 0.7896], ["Tm", 0.3766, 0.5021, 0.7463], ["O", 0.1133, 0.3182, 0.958], ["O", 0.7771, 0.6356, 0.9047], ["Tm", 0.4641, 0.2393, 0.8561], ["Tm", 0.9623, 0.1211, 0.9359], ["O", 0.7249, 0.274, 0.7899], ["O", 0.4845, 0.0485, 0.7618], ["Tm", 0.954, 0.6388, 0.6929], ["Tm", 0.2079, 0.2427, 0.6846], ["O", 0.9296, 0.3147, 0.7515], ["O", 0.3714, 0.7614, 0.886], ["O", 0.1184, 0.8229, 0.9595], ["O", 0.5401, 0.19, 0.7051], ["Tm", 0.4095, 0.1925, 0.7412], ["O", 0.4001, 0.8743, 0.8164], ["O", 0.2364, 0.154, 0.7702], ["O", 0.6419, 0.3083, 0.9618], ["O", 0.1885, 0.4227, 0.7833], ["Tm", 0.5983, 0.4122, 0.69], ["Tm", 0.7225, 0.2727, 0.7397], ["O", 0.9571, 0.7289, 0.7388], ["O", 0.7035, 0.8491, 0.6554], ["O", 0.3022, 0.9472, 0.9163], ["O", 0.1413, 0.1225, 0.9113], ["Tm", 0.4011, 0.5468, 0.8779], ["Tm", 0.2564, 0.6548, 0.8053], ["O", 0.8125, 0.1706, 0.9598], ["O", 0.6712, 0.86, 0.8151], ["O", 0.5128, 0.0188, 0.656]]}, "structure_after_r2scan": {"lattice_angstrom": [[9.567, 5.524, 0.0], [-9.567, 5.524, 0.0], [0.0, 0.0, 45.632]], "sites_fractional": [["Ga", 0.006, 0.5039, 0.6163], ["Ga", 0.1702, 0.8301, 0.6178], ["Ga", 0.0138, 0.0094, 0.6157], ["Ga", 0.1717, 0.3377, 0.6147], ["Ga", 0.3495, 0.6721, 0.6163], ["Ga", 0.3381, 0.1712, 0.6163], ["Ga", 0.5015, 0.4944, 0.6164], ["Ga", 0.6784, 0.8398, 0.6149], ["Ga", 0.509, 0.0036, 0.6149], ["Ga", 0.6703, 0.3357, 0.6138], ["Ga", 0.8369, 0.6694, 0.6077], ["Ga", 0.844, 0.1692, 0.6128], ["N", 0.1775, 0.6691, 0.602], ["N", 0.3369, 0.0012, 0.6024], ["N", 0.1758, 0.1737, 0.6002], ["N", 0.3416, 0.5034, 0.6009], ["N", 0.511, 0.8382, 0.6011], ["N", 0.5034, 0.3333, 0.6004], ["N", 0.6675, 0.666, 0.6011], ["N", 0.8437, 0.0016, 0.5999], ["N", 0.6749, 0.1702, 0.6003], ["N", 0.8399, 0.5037, 0.6004], ["N", 0.0065, 0.8367, 0.6016], ["N", 0.0063, 0.3396, 0.6003], ["Ga", 0.1687, 0.6673, 0.5592], ["Ga", 0.3337, 0.0004, 0.5592], ["Ga", 0.1684, 0.1683, 0.5581], ["Ga", 0.3342, 0.5005, 0.5585], ["Ga", 0.5008, 0.8338, 0.5584], ["Ga", 0.4994, 0.333, 0.5581], ["Ga", 0.6644, 0.6661, 0.5577], ["Ga", 0.8348, 0.0001, 0.5578], ["Ga", 0.6673, 0.1666, 0.558], ["Ga", 0.8345, 0.4988, 0.5573], ["Ga", 0.0032, 0.8361, 0.5579], ["Ga", 0.0014, 0.3347, 0.558], ["N", 0.0, 0.5, 0.5439], ["N", 0.1667, 0.8333, 0.5439], ["N", 0.0, 0.0, 0.5439], ["N", 0.1667, 0.3333, 0.5439], ["N", 0.3333, 0.6667, 0.5439], ["N", 0.3333, 0.1667, 0.5439], ["N", 0.5, 0.5, 0.5439], ["N", 0.6667, 0.8333, 0.5439], ["N", 0.5, 0.0, 0.5439], ["N", 0.6667, 0.3333, 0.5439], ["N", 0.8333, 0.6667, 0.5439], ["N", 0.8333, 0.1667, 0.5439], ["Ga", 0.0, 0.5, 0.501], ["Ga", 0.1667, 0.8333, 0.501], ["Ga", 0.0, 0.0, 0.501], ["Ga", 0.1667, 0.3333, 0.501], ["Ga", 0.3333, 0.6667, 0.501], ["Ga", 0.3333, 0.1667, 0.501], ["Ga", 0.5, 0.5, 0.501], ["Ga", 0.6667, 0.8333, 0.501], ["Ga", 0.5, 0.0, 0.501], ["Ga", 0.6667, 0.3333, 0.501], ["Ga", 0.8333, 0.6667, 0.501], ["Ga", 0.8333, 0.1667, 0.501], ["N", 0.1667, 0.6667, 0.487], ["N", 0.3333, 1.0, 0.487], ["N", 0.1667, 0.1667, 0.487], ["N", 0.3333, 0.5, 0.487], ["N", 0.5, 0.8333, 0.487], ["N", 0.5, 0.3333, 0.487], ["N", 0.6667, 0.6667, 0.487], ["N", 0.8333, 1.0, 0.487], ["N", 0.6667, 0.1667, 0.487], ["N", 0.8333, 0.5, 0.487], ["N", 0.0, 0.8333, 0.487], ["N", 1.0, 0.3333, 0.487], ["Ga", 0.1667, 0.6667, 0.4441], ["Ga", 0.3333, 1.0, 0.4441], ["Ga", 0.1667, 0.1667, 0.4441], ["Ga", 0.3333, 0.5, 0.4441], ["Ga", 0.5, 0.8333, 0.4441], ["Ga", 0.5, 0.3333, 0.4441], ["Ga", 0.6667, 0.6667, 0.4441], ["Ga", 0.8333, 1.0, 0.4441], ["Ga", 0.6667, 0.1667, 0.4441], ["Ga", 0.8333, 0.5, 0.4441], ["Ga", 0.0, 0.8333, 0.4441], ["Ga", 1.0, 0.3333, 0.4441], ["N", 0.0, 0.5, 0.4301], ["N", 0.1667, 0.8333, 0.4301], ["N", 0.0, 0.0, 0.4301], ["N", 0.1667, 0.3333, 0.4301], ["N", 0.3333, 0.6667, 0.4301], ["N", 0.3333, 0.1667, 0.4301], ["N", 0.5, 0.5, 0.4301], ["N", 0.6667, 0.8333, 0.4301], ["N", 0.5, 0.0, 0.4301], ["N", 0.6667, 0.3333, 0.4301], ["N", 0.8333, 0.6667, 0.4301], ["N", 0.8333, 0.1667, 0.4301], ["Ga", 0.0, 0.5, 0.3872], ["Ga", 0.1667, 0.8333, 0.3872], ["Ga", 0.0, 0.0, 0.3872], ["Ga", 0.1667, 0.3333, 0.3872], ["Ga", 0.3333, 0.6667, 0.3872], ["Ga", 0.3333, 0.1667, 0.3872], ["Ga", 0.5, 0.5, 0.3872], ["Ga", 0.6667, 0.8333, 0.3872], ["Ga", 0.5, 0.0, 0.3872], ["Ga", 0.6667, 0.3333, 0.3872], ["Ga", 0.8333, 0.6667, 0.3872], ["Ga", 0.8333, 0.1667, 0.3872], ["N", 0.1667, 0.6667, 0.3732], ["N", 0.3333, 1.0, 0.3732], ["N", 0.1667, 0.1667, 0.3732], ["N", 0.3333, 0.5, 0.3732], ["N", 0.5, 0.8333, 0.3732], ["N", 0.5, 0.3333, 0.3732], ["N", 0.6667, 0.6667, 0.3732], ["N", 0.8333, 1.0, 0.3732], ["N", 0.6667, 0.1667, 0.3732], ["N", 0.8333, 0.5, 0.3732], ["N", 0.0, 0.8333, 0.3732], ["N", 1.0, 0.3333, 0.3732], ["H", 0.3333, 1.0, 0.3508], ["H", 0.1667, 0.1667, 0.3508], ["H", 0.3333, 0.5, 0.3508], ["H", 0.5, 0.8333, 0.3508], ["H", 0.6667, 0.6667, 0.3508], ["H", 0.6667, 0.1667, 0.3508], ["H", 0.8333, 0.5, 0.3508], ["H", 0.0, 0.8333, 0.3508], ["H", 1.0, 0.3333, 0.3508], ["Ga", 0.9927, 0.4969, 0.9986], ["Ga", 0.1565, 0.8269, 0.9994], ["Ga", 0.9989, 0.9941, 0.0011], ["Ga", 0.1538, 0.3257, 0.9974], ["Ga", 0.3225, 0.6638, 0.9953], ["Ga", 0.3253, 0.1619, 0.9994], ["Ga", 0.4922, 0.4983, 0.0065], ["Ga", 0.655, 0.8303, 0.0006], ["Ga", 0.4939, 0.0015, 0.0005], ["Ga", 0.6623, 0.332, 0.9996], ["Ga", 0.8225, 0.6627, 0.0028], ["Ga", 0.827, 0.1675, 0.0013], ["N", 0.1606, 0.6634, 0.0134], ["N", 0.3246, 0.9956, 0.0138], ["N", 0.1625, 0.1659, 0.0142], ["N", 0.3233, 0.4968, 0.012], ["N", 0.4885, 0.8304, 0.0133], ["N", 0.4934, 0.3304, 0.0133], ["N", 0.6577, 0.6656, 0.016], ["N", 0.8284, 0.9973, 0.0127], ["N", 0.6608, 0.1657, 0.015], ["N", 0.826, 0.4971, 0.0143], ["N", 0.9917, 0.8265, 0.0153], ["N", 0.9934, 0.3321, 0.0143], ["Ga", 0.1661, 0.6664, 0.0559], ["Ga", 0.3319, 0.9988, 0.0565], ["Ga", 0.1665, 0.1674, 0.0566], ["Ga", 0.3294, 0.5, 0.0564], ["Ga", 0.4972, 0.8325, 0.0561], ["Ga", 0.4994, 0.3314, 0.0572], ["Ga", 0.6669, 0.6678, 0.0584], ["Ga", 0.8331, 0.9999, 0.0564], ["Ga", 0.666, 0.1664, 0.0572], ["Ga", 0.8333, 0.4992, 0.0568], ["Ga", 0.0, 0.8328, 0.0574], ["Ga", 0.9995, 0.3338, 0.0566], ["N", 0.0, 0.5, 0.0709], ["N", 0.1667, 0.8333, 0.0709], ["N", 0.0, 0.0, 0.0709], ["N", 0.1667, 0.3333, 0.0709], ["N", 0.3333, 0.6667, 0.0709], ["N", 0.3333, 0.1667, 0.0709], ["N", 0.5, 0.5, 0.0709], ["N", 0.6667, 0.8333, 0.0709], ["N", 0.5, 0.0, 0.0709], ["N", 0.6667, 0.3333, 0.0709], ["N", 0.8333, 0.6667, 0.0709], ["N", 0.8333, 0.1667, 0.0709], ["Ga", 0.0, 0.5, 0.1138], ["Ga", 0.1667, 0.8333, 0.1138], ["Ga", 0.0, 0.0, 0.1138], ["Ga", 0.1667, 0.3333, 0.1138], ["Ga", 0.3333, 0.6667, 0.1138], ["Ga", 0.3333, 0.1667, 0.1138], ["Ga", 0.5, 0.5, 0.1138], ["Ga", 0.6667, 0.8333, 0.1138], ["Ga", 0.5, 0.0, 0.1138], ["Ga", 0.6667, 0.3333, 0.1138], ["Ga", 0.8333, 0.6667, 0.1138], ["Ga", 0.8333, 0.1667, 0.1138], ["N", 0.1667, 0.6667, 0.1279], ["N", 0.3333, 1.0, 0.1279], ["N", 0.1667, 0.1667, 0.1279], ["N", 0.3333, 0.5, 0.1279], ["N", 0.5, 0.8333, 0.1279], ["N", 0.5, 0.3333, 0.1279], ["N", 0.6667, 0.6667, 0.1279], ["N", 0.8333, 1.0, 0.1279], ["N", 0.6667, 0.1667, 0.1279], ["N", 0.8333, 0.5, 0.1279], ["N", 0.0, 0.8333, 0.1279], ["N", 1.0, 0.3333, 0.1279], ["Ga", 0.1667, 0.6667, 0.1707], ["Ga", 0.3333, 1.0, 0.1707], ["Ga", 0.1667, 0.1667, 0.1707], ["Ga", 0.3333, 0.5, 0.1707], ["Ga", 0.5, 0.8333, 0.1707], ["Ga", 0.5, 0.3333, 0.1707], ["Ga", 0.6667, 0.6667, 0.1707], ["Ga", 0.8333, 1.0, 0.1707], ["Ga", 0.6667, 0.1667, 0.1707], ["Ga", 0.8333, 0.5, 0.1707], ["Ga", 0.0, 0.8333, 0.1707], ["Ga", 1.0, 0.3333, 0.1707], ["N", 0.0, 0.5, 0.1848], ["N", 0.1667, 0.8333, 0.1848], ["N", 0.0, 0.0, 0.1848], ["N", 0.1667, 0.3333, 0.1848], ["N", 0.3333, 0.6667, 0.1848], ["N", 0.3333, 0.1667, 0.1848], ["N", 0.5, 0.5, 0.1848], ["N", 0.6667, 0.8333, 0.1848], ["N", 0.5, 0.0, 0.1848], ["N", 0.6667, 0.3333, 0.1848], ["N", 0.8333, 0.6667, 0.1848], ["N", 0.8333, 0.1667, 0.1848], ["Ga", 0.0, 0.5, 0.2277], ["Ga", 0.1667, 0.8333, 0.2277], ["Ga", 0.0, 0.0, 0.2277], ["Ga", 0.1667, 0.3333, 0.2277], ["Ga", 0.3333, 0.6667, 0.2277], ["Ga", 0.3333, 0.1667, 0.2277], ["Ga", 0.5, 0.5, 0.2277], ["Ga", 0.6667, 0.8333, 0.2277], ["Ga", 0.5, 0.0, 0.2277], ["Ga", 0.6667, 0.3333, 0.2277], ["Ga", 0.8333, 0.6667, 0.2277], ["Ga", 0.8333, 0.1667, 0.2277], ["N", 0.1667, 0.6667, 0.2417], ["N", 0.3333, 1.0, 0.2417], ["N", 0.1667, 0.1667, 0.2417], ["N", 0.3333, 0.5, 0.2417], ["N", 0.5, 0.8333, 0.2417], ["N", 0.5, 0.3333, 0.2417], ["N", 0.6667, 0.6667, 0.2417], ["N", 0.8333, 1.0, 0.2417], ["N", 0.6667, 0.1667, 0.2417], ["N", 0.8333, 0.5, 0.2417], ["N", 0.0, 0.8333, 0.2417], ["N", 1.0, 0.3333, 0.2417], ["H", 0.3333, 1.0, 0.264], ["H", 0.1667, 0.1667, 0.264], ["H", 0.3333, 0.5, 0.264], ["H", 0.5, 0.8333, 0.264], ["H", 0.6667, 0.6667, 0.264], ["H", 0.6667, 0.1667, 0.264], ["H", 0.8333, 0.5, 0.264], ["H", 0.0, 0.8333, 0.264], ["H", 1.0, 0.3333, 0.264], ["O", 0.2676, 0.9785, 0.7203], ["Tm", 0.6232, 0.0302, 0.7999], ["O", 0.0396, 0.6622, 0.8438], ["O", 0.2962, 0.9967, 0.8524], ["O", 0.6399, 0.7257, 0.8732], ["O", 0.3337, 0.6538, 0.7593], ["Tm", 0.5148, 0.8312, 0.8532], ["O", 0.2098, 0.4232, 0.7145], ["O", 0.6781, 0.3424, 0.6531], ["O", 0.227, 0.4351, 0.8912], ["O", 0.8954, 0.0069, 0.8668], ["O", 0.8407, 0.0891, 0.791], ["Tm", 0.7859, 0.1517, 0.875], ["O", 0.1765, 0.355, 0.6544], ["O", 0.0414, 0.0785, 0.7144], ["Tm", 0.6388, 0.3857, 0.7968], ["Tm", 0.9915, 0.692, 0.8001], ["O", 0.5554, 0.6457, 0.7263], ["Ta", 0.6794, 0.6938, 0.9349], ["Tm", 0.7522, 0.6667, 0.7444], ["O", 0.6238, 0.3772, 0.7488], ["O", 0.8247, 0.4049, 0.7058], ["O", 0.1903, 0.8135, 0.773], ["Tm", 0.4238, 0.8439, 0.929], ["O", 0.7803, 0.6468, 0.963], ["Tm", 0.8715, 0.0097, 0.6781], ["O", 0.7657, 0.0868, 0.7125], ["Tm", 0.1873, 0.8029, 0.8761], ["Tm", 0.1091, 0.498, 0.7459], ["O", 0.8981, 0.3302, 0.8478], ["O", 0.6077, 0.0636, 0.8463], ["O", 0.505, 0.5564, 0.9243], ["O", 0.9677, 0.2456, 0.9042], ["Tm", 0.0819, 0.9321, 0.7492], ["O", 0.7997, 0.8805, 0.919], ["Tm", 0.912, 0.9704, 0.8156], ["O", 0.5103, 0.0218, 0.9601], ["O", 0.066, 0.9154, 0.8013], ["Tm", 0.9618, 0.3096, 0.8031], ["O", 0.1648, 0.8279, 0.6577], ["O", 0.4475, 0.2028, 0.8123], ["O", 0.3399, 0.1769, 0.6572], ["Tm", 0.5659, 0.6669, 0.6797], ["O", 0.6273, 0.0142, 0.911], ["Ta", 0.1813, 0.9994, 0.935], ["O", 0.5132, 0.4859, 0.6565], ["Tm", 0.1204, 0.4639, 0.9273], ["O", 0.7729, 0.6125, 0.7906], ["Tm", 0.2869, 0.2875, 0.8072], ["Tm", 0.1917, 0.5346, 0.6766], ["Tm", 0.6335, 0.6457, 0.8226], ["O", 0.0338, 0.5794, 0.9016], ["O", 0.663, 0.4298, 0.8455], ["O", 0.393, 0.3238, 0.7149], ["Tm", 0.9035, 0.0932, 0.7452], ["O", 0.3483, 0.304, 0.8594], ["O", 0.8573, 0.7671, 0.8417], ["Ta", 0.6682, 0.173, 0.9376], ["O", 0.3127, 0.135, 0.9597], ["O", 0.0274, 0.8431, 0.9002], ["Tm", 0.7079, 0.1909, 0.6755], ["O", 0.161, 0.6545, 0.7119], ["O", 0.2984, 0.6559, 0.9553], ["O", 0.4174, 0.6048, 0.8372], ["O", 0.0117, 0.5214, 0.6561], ["O", 0.7497, 0.6218, 0.6943], ["Tm", 0.2945, 0.9809, 0.8056], ["Tm", 0.9532, 0.6505, 0.9348], ["O", 0.0436, 0.0411, 0.6549], ["Tm", 0.3424, 0.0045, 0.6757], ["O", 0.0206, 0.9844, 0.9616], ["O", 0.8528, 0.1557, 0.6525], ["O", 0.8658, 0.8867, 0.7582], ["O", 0.3861, 0.671, 0.6567], ["O", 0.076, 0.1964, 0.827], ["Tm", 0.1231, 0.2278, 0.874], ["O", 0.6155, 0.7842, 0.962], ["Ta", 0.85, 0.8205, 0.8804], ["O", 0.7125, 0.2773, 0.9009], ["Tm", 0.8695, 0.4875, 0.8667], ["O", 0.0571, 0.5354, 0.7915], ["O", 0.9807, 0.4995, 0.9592], ["Tm", 0.3279, 0.8328, 0.7415], ["O", 0.4839, 0.4697, 0.7906], ["Tm", 0.3822, 0.4787, 0.7469], ["O", 0.1107, 0.3033, 0.9588], ["O", 0.782, 0.6372, 0.9052], ["Tm", 0.4802, 0.204, 0.8573], ["Tm", 0.9547, 0.1067, 0.9369], ["O", 0.7362, 0.2611, 0.7906], ["O", 0.4862, 0.031, 0.7641], ["Tm", 0.9549, 0.6227, 0.6931], ["Tm", 0.2106, 0.2347, 0.6857], ["O", 0.9388, 0.2995, 0.753], ["O", 0.3582, 0.761, 0.8866], ["O", 0.1255, 0.8201, 0.9592], ["O", 0.5467, 0.1754, 0.7054], ["Tm", 0.418, 0.1771, 0.7424], ["O", 0.3964, 0.844, 0.8158], ["O", 0.2488, 0.1378, 0.7715], ["O", 0.6531, 0.3094, 0.9599], ["O", 0.2032, 0.4028, 0.7834], ["Tm", 0.5976, 0.3963, 0.6903], ["Tm", 0.7326, 0.2594, 0.7408], ["O", 0.9598, 0.7132, 0.7365], ["O", 0.7107, 0.8385, 0.6548], ["O", 0.3022, 0.9485, 0.9156], ["O", 0.1359, 0.1141, 0.9117], ["Tm", 0.4284, 0.5112, 0.8791], ["Tm", 0.2794, 0.6232, 0.8041], ["O", 0.8088, 0.1623, 0.9599], ["O", 0.667, 0.851, 0.8169], ["O", 0.5222, 0.0171, 0.655]]}, "definitions": "The barrier for holes is the channel's valence edge less the insulator's, and that for electrons is the insulator's conduction edge less the channel's. By our own rule, the glass's valence edge passes over one filled level for every 20 anions, which in oxides usually puts it 0.2 to 0.7 eV under the highest, and with nitrogen can put it further. Its conduction edge passes over up to as many empty levels that are spread over fewer than ten atoms.", "run_times": ["r²SCAN and HSE06 on the channel's crystal in our DFT code (4 atoms): 11 s on 16 vCPUs (Intel Xeon).", "melt, quench and vibrations of the glass with PET-MAD, 6 runs (99 atoms): 2,076 to 2,192 s each on 4 vCPUs (AMD EPYC).", "r²SCAN relaxation of the glass in our DFT code, 6 runs (99 atoms): 139 to 626 s each on 16 vCPUs (Intel Xeon).", "levels of the glass in our DFT code, once with HSE06 and twice with dielectric-dependent PBE0, 6 runs (99 atoms): 319 to 425 s each on 16 vCPUs (Intel Xeon).", "melt and quench of the insulator on the channel with PET-MAD, 10 runs (281 atoms): 775 to 2,144 s each on 16 vCPUs (AMD EPYC, Intel Xeon).", "r²SCAN relaxation of the stack in our DFT code, 10 runs (371 atoms): 350 to 1,173 s each on 16 vCPUs (AMD EPYC, Intel Xeon)."]}